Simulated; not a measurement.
{"formula": "InTa3O9", "space_group": "Pnma", "property": "Bader charges", "method": {"name": "r²SCAN, with Bader's analysis of the density", "program": "our DFT code", "known_error": "In our tests on over 100 crystals, our DFT code's and VASP's mean charges of an element differed by 0.01 e in the median, and by about 0.3 e at most, in perchlorates, where our DFT code's match a calculation with all the electrons."}, "notes": ["Sites are numbered by element in the order of the structure's list, and are given only where an element's atoms differ by 0.05 e or more.", "A Bader charge is not an oxidation state: in a salt it's usually smaller, and in an alloy it also counts how the atoms share the space.", "Our own script averages the atoms' charges, and gives any maximum of the density on a bond between two like atoms of a non-metal or metalloid to those atoms.", "The values leave out spin–orbit coupling.", "The remaining notes are on the crystal's structure and ground state.", "The gap in r²SCAN is typically 20 to 30% too narrow, by our tests."], "caution": "The crystal's structure or ground state is in some doubt; see the notes after the results.", "values": {"mean_charges_e": {"In": 2.07, "Ta": 3.04, "O": -1.24}, "charges_of_unlike_sites_e": {"O1": -1.27, "O2": -1.2, "O3": -1.27, "O4": -1.26, "O5": -1.22, "O6": -1.25}, "mean_basin_volumes_Å3": {"In": 11.7, "Ta": 8.9, "O": 12.1}}, "structure": {"cell": {"a": 6.339, "b": 7.514, "c": 12.391}, "sites": [["In", "4c", 0.0558, 0.25, 0.4648], ["Ta", "4a", 0, 0, 0], ["Ta", "8d", 0.1963, 0.0025, 0.7121], ["O", "4c", 0.1457, 0.25, 0.6578], ["O", "4c", 0.2988, 0.25, 0.2011], ["O", "4c", 0.4096, 0.25, 0.4719], ["O", "8d", 0.0077, 0.0522, 0.8424], ["O", "8d", 0.1099, 0.0399, 0.3338], ["O", "8d", 0.2043, 0.5498, 0.5358]], "relaxed_in": "r²SCAN", "starting_structure": "a calculated one from the Alexandria database"}, "ground_state": {"method": "r²SCAN", "program": "our DFT code", "energy_above_hull_meV_per_atom": 91, "magnetic_order": "none"}, "notes_on_the_results": {"notes": ["The remaining notes are on the crystal's structure and ground state.", "Another structure of this formula, one from the Materials Project in space group P2_1/m, lies 36 meV per atom below the crystal."]}, "run_times": {"this_property": ["Our DFT code, r²SCAN single point with Bader charges (52 atoms, 90 k-points): 35 s on 16 vCPUs (AMD EPYC)."]}}